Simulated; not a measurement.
{"formula": "HfZr3CN3", "space_group": "Pm-3m", "property": "Bader charges", "method": {"name": "r²SCAN, with Bader's analysis of the density", "program": "our DFT code", "known_error": "In our tests on over 100 crystals, our DFT code's and VASP's mean charges of an element differed by 0.01 e in the median, and by about 0.3 e at most, in perchlorates, where our DFT code's match a calculation with all the electrons."}, "notes": ["A Bader charge is not an oxidation state: in a salt it's usually smaller, and in an alloy it also counts how the atoms share the space.", "Our own script averages the atoms' charges, and gives any maximum of the density on a bond between two like atoms of a non-metal or metalloid to those atoms.", "Electrons between the atoms, as in an electride, count as an atom's unless the density has a maximum there.", "The values leave out spin–orbit coupling."], "structure": {"cell": {"a": 4.602}, "sites": [["Hf", "1a", 0, 0, 0], ["Zr", "3c", 0, 0.5, 0.5], ["C", "1b", 0.5, 0.5, 0.5], ["N", "3d", 0.5, 0, 0]], "relaxed_in": "r²SCAN", "starting_structure": "a calculated one, made by putting other elements into a structure from the Materials Project or the Crystallography Open Database and relaxing it with the learned potential PET-OMat"}, "values": {"mean_charges_e": {"Hf": 2.08, "Zr": 1.99, "C": -2.15, "N": -1.97}, "mean_basin_volumes_Å3": {"Hf": 11.6, "Zr": 11.3, "C": 14.0, "N": 12.7}}, "ground_state": {"method": "r²SCAN", "program": "our DFT code", "energy_above_hull_meV_per_atom": 30, "magnetic_order": "none"}, "run_times": {"this_property": ["Our DFT code, r²SCAN single point with Bader charges (8 atoms, 11×11×11 k-mesh): 12 s on 4 vCPUs (AMD EPYC)."]}}